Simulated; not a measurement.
{"formula": "Mg7Zr", "space_group": "P-6m2", "property": "optical response and colour of a metal", "method": {"name": "r²SCAN", "program": "dft", "known_error": "In our tests on 21 metals, its reflectance near 633 nm missed the measured one by 4 percentage points in the median, but by 19 to 28 in copper, TiN and AuAl₂, and in an earlier test by 38 in VN."}, "notes": ["The spectrum is that of independent particles, without local fields or spin–orbit coupling. The free electrons' damping isn't calculated, but taken as 0.1 eV. The transitions between bands are smeared by 0.1 eV, and their lifetimes, which would smooth peaks and dips, are left out.", "A reflectance is a flat surface's at normal incidence, and the colour is that of its mirror reflection in daylight. They and ε are means over polarisations. The film is free-standing and has that mean ε, and the sunlight is AM1.5G. The sphere is far smaller than the wavelength, and a value for a range is a mean over photon energy. The dip is the lowest clear local minimum from 390 to 750 nm, and its place is only rough.", "These are the figures of the magnetic order that is given, and can change much with that order. The plasma energy and colour can be far off if the moments are false.", "The lowest plasmon is taken as the first energy at which ε₁ rises through zero with an ε₂ under 2, or under 5 if that zero is sharp. The strongest peak of energy loss can lie far higher. Over 8 eV ε₁ often grazes zero, so the plasmon can be many eV wide, and another zero could have counted. Its energy hasn't been tested against measurement.", "The remaining notes are on the crystal's structure and ground state.", "r²SCAN can give a metal moments that are too large, or that the real one lacks, and can choose the wrong order."], "caution": "The crystal's structure or ground state is in some doubt; see the notes after the results.", "values": {"unscreened_plasma_energy_of_free_electrons_eV": 4.09, "least_unscreened_plasma_energy_over_polarisations_eV": 3.9, "polarisation_of_plasmon_and_onset": "none, as they are those of the mean ε", "lowest_plasmon_eV": 11.66, "interband_onset_eV": null, "reflectance_percent": {"450 nm": 65, "550 nm": 63, "633 nm": 68, "650 nm": 69}, "permittivity_at_633_nm": {"ε1": -13, "ε2": 19}, "dip_in_reflectance": {"wavelength_nm": 510, "reflectance_percent": 63}, "interband_ε2": {"0.5 eV": 105, "0.75 eV": 58, "1 eV": 44, "1.25 eV": 33, "1.5 eV": 31, "2 eV": 18, "3 eV": 10, "5 eV": 2.1}, "plasmonic_quality_−ε1/ε2_at_633_nm": 0.69, "colour_CIELAB": {"L*": 84, "a*": 3, "b*": -1, "C*": 4}, "sunlight_absorbed_by_an_opaque_piece_percent": 31, "daylight_through_a_10_nm_film_percent": 24, "width_of_hyperbolic_range_eV": 0.0, "absorption_of_a_small_sphere_in_water_um2_per_um3": {"400 to 700 nm": 15, "700 to 1350 nm": 4.0}, "mean_interband_ε2_from_800_to_2500_nm": 48}, "structure": {"cell": {"a": 6.415, "c": 5.059}, "sites": [["Mg", "1a", 0, 0, 0], ["Mg", "3j", 0.4971, 0.5029, 0], ["Mg", "3k", 0.8308, 0.1692, 0.5], ["Zr", "1d", "1/3", "2/3", 0.5]], "relaxed_in": "r²SCAN", "starting_structure": "a calculated one from the Alexandria database"}, "ground_state": {"method": "r²SCAN", "program": "dft", "energy_above_hull_meV_per_atom": 66, "magnetic_order": "ferromagnetic", "kind_of_order_is_decided_in_this_method": false}, "notes_on_the_results": {"notes": ["The free electrons' plasma energy is 4.09 eV (4.2 across c and 3.9 along c). With the transitions between bands, the lowest plasmon lies at 11.66 eV, where the mean ε₁ rises through zero and ε₂, with the free electrons' part, is 0.15.", "The mean ε₂ of the transitions between bands is already over 1 at 0.3 eV, the lowest energy that is looked at, so no onset is given. A clear window, in which it stays under 1 just above the plasmon, is looked for only where the plasmon lies under 5 eV.", "At 633 nm, depending on the polarisation, it reflects 66% across c and 73% along c, a contrast of 7 points.", "The absorption of a small sphere of it in water has no strong, clear peak between 0.5 and 5 eV, but rises to 129 μm² per μm³ by 5 eV. The sphere's plasmon needs ε₁ near −3.5 and a small ε₂.", "From 1.14 eV to 1.39 eV, ε₁ is negative for one polarisation and positive for another. But to count as hyperbolic it has to be larger in size than ε₂ in both, and no such range is 0.05 eV wide. Within that stretch it comes nearest at 1.28 eV, where ε is −21 + 27i across c and 2.5 + 45i along c.", "The remaining notes are on the crystal's structure and ground state.", "Another structure of this formula, one from Alexandria in space group I4/mmm, lies 48 meV per atom below the crystal.", "The magnetic order is undecided, since the lowest states are too close to rank with confidence."]}, "run_times": {"this_property": ["r²SCAN single point with independent-particle optics (8 atoms, 768 k-points, 102 bands, k·p interpolation between the k-points, spin-polarised): 3.4 min on 4 vCPUs (Intel Xeon)."]}}